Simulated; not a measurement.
{"formula": "Sc3SnB", "space_group": "Pm-3m", "property": "vacancy", "of": {"defect": "B vacancy", "charge": 0}, "method": {"name": "r²SCAN supercell, relaxed in a fixed cell", "program": "dft", "known_error": "In 25 pure metals the vacancy's energy was 0.3 eV from the measured one on average and up to 1.1 eV off; no alloy or metallic compound was checked, and of magnetic compounds only two oxides, whose O vacancies were 0.3 and 0.9 eV too high."}, "notes": ["It is in a supercell of 50 atoms that repeats every 10.4 Å.", "In the compound the chemical potential of B is at most its element's, and wherever it is lower, the vacancy costs less by as much.", "The values leave out spin–orbit coupling."], "caution": "Some of these results are doubtful; see the notes after them.", "structure": {"cell": {"a": 4.647}, "sites": [["Sc", "3c", 0, 0.5, 0.5], ["Sn", "1a", 0, 0, 0], ["B", "1b", 0.5, 0.5, 0.5]], "relaxed_in": "r²SCAN", "starting_structure": "a measured one from the Crystallography Open Database"}, "values": {"formation_energy_with_its_atom_put_in_its_element_eV": 1.35, "the_same_with_no_atom_moved_eV": 1.48, "element_as": "α-rhombohedral B (space group R-3m)", "change_of_net_moment_muB": 0.0}, "ground_state": {"method": "r²SCAN", "program": "dft", "energy_above_hull_meV_per_atom": 0, "magnetic_order": "none"}, "notes_on_the_results": {"notes": ["Relaxing moves the nearest atoms: 6 Sc by 0.03 Å outwards.", "The defect shifts the Fermi level of so small a cell, so the energy can lie 0.5 eV above a lone defect's.", "A learned potential (PET-OMat) gave DFT its first guess, and found no other low minimum by pushing the atoms around this vacancy.", "The remaining notes are on the crystal's structure and ground state.", "Its volume ends 5% larger than in the measured structure from which it began, which is beyond the usual error."]}, "run_times": {"this_property": ["The learned potential PET-OMat, relaxations of a supercell with a vacancy (49 atoms, 1 defect position): 24 s on 16 vCPUs (AMD EPYC).", "r²SCAN relaxation in a fixed cell, 2 runs (18 k-points, 4 steps): 30 s (49 atoms) and 41 s (50 atoms) on 16 vCPUs (AMD EPYC).", "r²SCAN single point, 5 runs: from 20 s (5 atoms, 1,500 k-points) to 2.4 min (49 atoms, 150 k-points) on 16 vCPUs (AMD EPYC), summing to 5.6 min.", "r²SCAN single point (5 atoms, 180 k-points): 10 s on 4 vCPUs (AMD EPYC).", "Together these used 1.9 vCPU-hours.", "Its runs, timed or not, include those on the perfect crystal, but not any shared ones behind its element's energy."]}}